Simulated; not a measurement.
{"formula": "InTi2F8", "space_group": "Immm", "property": "plasma frequency and Fermi velocity", "method": {"name": "r²SCAN+U (U = 1.4 eV on Ti)", "program": "The DFT code and BoltzTraP2 26.3.1", "known_error": "In our tests on 28 metals, its plasma frequencies missed the measured ones by 13% in the median and were mostly too high, most of all in the magnets Fe and FeSn, at 1.7 and 2.6 times the measured."}, "notes": ["BoltzTraP2 interpolated the bands from 826 irreducible k-points. The sums over the Fermi surface are at 300 K, without spin–orbit coupling. The plasma frequency is Drude's, unscreened. All electrons are taken to have one mean free path λ, which isn't calculated. Correlations that make electrons heavier are left out.", "These figures depend on the U, and this method can leave a real Mott insulator metallic.", "These are the figures of the magnetic order that is given, and can change much with that order.", "The remaining notes are on the crystal's structure and ground state.", "r²SCAN+U can choose the wrong magnetic order, or give one to a crystal that really has none.", "A U can give moments to a compound with one d electron that really has none, as it does the metal SrVO₃, and VO₂, whose ions really pair.", "With a U, an order of the d orbitals can distort a crystal far more than it really does."], "caution": "Some of these results are doubtful; see the notes after them.", "structure": {"cell": {"a": 3.923, "b": 5.933, "c": 15.789}, "sites": [["In", "2a", 0, 0, 0], ["Ti", "4i", 0, 0, 0.3409], ["F", "4i", 0, 0, 0.2272], ["F", "4j", 0.5, 0, 0.3417], ["F", "8l", 0, 0.2505, 0.4083]], "relaxed_in": "r²SCAN+U (U = 1.4 eV on Ti)", "starting_structure": "a calculated one from the Alexandria database"}, "values": {"plasma_frequency_eV": 1.09, "rms_fermi_velocity_1e5_m_per_s": 2.17, "resistivity_times_mean_free_path_1e-16_ohm_m2": 90.3, "lowest_plasma_frequency_eV": 0.09, "highest_plasma_frequency_eV": 1.87, "resistivity_times_mean_free_path_along_best_axis_1e-16_ohm_m2": 30.4, "resistivity_times_mean_free_path_along_worst_axis_1e-16_ohm_m2": null, "spin_polarisation_of_current_percent": 100}, "ground_state": {"method": "r²SCAN+U", "program": "dft", "energy_above_hull_meV_per_atom": 141, "magnetic_order": "ferromagnetic", "kind_of_order_is_decided_in_this_method": false}, "notes_on_the_results": {"notes": ["The plasma frequency is 1.87 eV along a, 0.15 along b and 0.09 along c, with a root mean square of 1.09.", "The resistivity times λ is 30.4 × 10⁻¹⁶ Ω m² along a, 5100 along b and 13000 along c, with a harmonic mean of 90.3. A product of over 999 isn't given as a value, since it is only rough, and the k-mesh's noise can make it far too low.", "The mean plasma frequency is 1.09 eV for the majority spin and 0.00 eV for the minority spin, which add in squares. In these sums the two spins have 0.16 and 0.00 states per eV and atom. With one relaxation time, the current's spin polarisation is 100%, in favour of the majority spin.", "A plasma frequency under 0.2 eV may be mostly the k-mesh's noise.", "Its free electrons move almost only along one direction. Such a metal often opens a gap by a Peierls distortion, which needs a larger cell or less symmetry than the relaxation allows.", "The remaining notes are on the crystal's structure and ground state.", "The crystal's relaxation moved far from the starting structure.", "The crystal's relaxation began in space group P-3m1 with 11 atoms in the primitive cell, and didn't keep that symmetry.", "The magnetic order is undecided, since the lowest states are too close to rank with confidence.", "The ground state's Fermi level lies about 0.4 eV above a gap of about 1.4 eV, with 1 electron between them for every 11 atoms, and about 0.5 eV below a gap of about 0.5 eV, with 1 hole between them for every 11 atoms.", "The crystal comes out as a metal with its U, which suits insulators: a U favours moments, and an order of charges or orbitals that would open a gap can be missed."]}, "run_times": {"this_property": ["r²SCAN+U single point with band energies, 5 runs (11 atoms, 504 k-points, spin-polarised): from 16 s (bands at 114 k-points) to 41 s (bands at 320 k-points) on 16 vCPUs (AMD EPYC), summing to 2.4 min.", "BoltzTraP2, band interpolation and Boltzmann transport, 3 runs (11 atoms, 2 bands): from 2 s (114 irreducible k-points) to 4 s (826 irreducible k-points) on 4 vCPUs (Intel Xeon), summing to 8 s.", "Together these used 38 vCPU-minutes."]}}